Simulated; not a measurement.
{"formula": "Mg2AgIn3", "space_group": "Pmm2", "property": "orbital make-up of the electronic states", "method": {"name": "r²SCAN, with Löwdin's projections of the states", "program": "our DFT code", "known_error": "In our tests on 61 crystals, our DFT code and VASP agreed within 0.05 eV on a centre and 1 point on a share nine times in ten, but another choice of orbitals often changes a share by 10 to 60% of itself, and typically moves a centre by 0.1 eV, or by 0.3 for an early metal's d and 0.7 for a metal's p."}, "notes": ["Our DFT code projects the states on free atoms' orbitals, made orthogonal by Löwdin's method, and our own script averages over energy, so counts and shares are approximate.", "A shell's centre is the mean energy of the middle 80% of its filled states, over all its element's atoms, and its marks are the means around their 10% and 90% points. Its count includes its share of the bonds, so a formally empty shell has one too.", "Energies are from the Fermi level, and states are counted down to −12 eV, or −17 for In 5s and In 5p. A shell may have gaps between its marks, so its centre is a mean and needn't be a level. Weight in a distant band can pull a mark far out, and the centre too.", "Densities of states are of both spins, and are converged to about 5%, except beside narrow peaks and in dips. Those at the Fermi level are averaged over about 0.1 eV, so beside a steep edge they take in its tail.", "The rest of the states lies in shells that aren't named, such as most elements' outer s, or in no orbital, as between the atoms. Most metals' empty p shells aren't projected on, so their neighbours' counts and shares take in part of that weight.", "These states are calculated without spin–orbit coupling, which would split In 5p."], "values": {"filled_shells": {"Ag 4d": {"electrons_per_atom": 9.8, "centre_eV": -5.3, "lower_mark_eV": -5.9, "upper_mark_eV": -4.4}, "In 5s": {"electrons_per_atom": 1.3, "centre_eV": -5.39, "lower_mark_eV": -8.4, "upper_mark_eV": -1.3}, "In 5p": {"electrons_per_atom": 2.5, "centre_eV": -3.04, "lower_mark_eV": -6.9, "upper_mark_eV": -0.5}}, "states_at_the_fermi_level_per_eV_per_atom": 0.38, "mean_states_per_eV_per_atom_in_ranges_from_the_fermi_level": {"−1.5 to 0 eV": 0.38, "−0.3 to 0 eV": 0.37, "0 to 0.3 eV": 0.39, "0 to 1.5 eV": 0.37}, "shares_at_the_fermi_level_percent": {"In 5p": 62, "In 5s": 14, "Ag 4d": 2, "the rest": 22}, "states_at_the_fermi_level_per_eV_per_atom_of_its_element": {"Ag 4d": 0.044, "In 5s": 0.1, "In 5p": 0.47}}, "structure": {"cell": {"a": 3.112, "b": 4.54, "c": 9.68}, "sites": [["Mg", "1a", 0, 0, 0], ["Mg", "1b", 0, 0.5, 0.4438], ["Ag", "1c", 0.5, 0, 0.323], ["In", "1c", 0.5, 0, 0.6176], ["In", "1d", 0.5, 0.5, 0.1515], ["In", "1d", 0.5, 0.5, 0.8241]], "relaxed_in": "r²SCAN", "starting_structure": "a calculated one from the Alexandria database"}, "ground_state": {"method": "r²SCAN", "program": "our DFT code", "energy_above_hull_meV_per_atom": 66, "magnetic_order": "none"}, "notes_on_the_results": {"notes": ["Within 1.5 eV of the Fermi level the density of states, per eV and atom and averaged over about 0.1 eV, is highest (0.43) at −0.95 eV. Within 1.5 eV of the Fermi level it is lowest (0.33) at the lower end of that range."]}, "run_times": {"this_property": ["Our DFT code, r²SCAN single point with density of states (6 atoms, 352 k-points, 2,205-point k-mesh for the density of states): 28 s on 16 vCPUs (AMD EPYC)."]}}